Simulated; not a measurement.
{"material": "amorphous Sr₀.₈La₀.₂O₀.₈N₀.₂ on monolayer MoS₂", "family": "amorphous insulators on monolayer channels", "design": {"channel": "MoS2", "host": "Sr", "guest": "La", "share": 0.2, "nitrogen": 0.2}, "what": "one cell of amorphous Sr₀.₈La₀.₂O₀.₈N₀.₂", "formula": "La10Sr40N10O40", "method": "Quenched from the melt with the learned potential PET-MAD, which also gave the vibrations, and relaxed with its cell in r²SCAN (our DFT code). The gap with vibrations is from one snapshot, so its difference from the gap at rest is noisy. A gap is at Γ. It passes over one filled level for every 20 anions, and up to as many empty ones that are spread over fewer than ten atoms. The optical permittivity is from r²SCAN in VASP.", "check_against_measurements": {"summary": "This method failed its check, against 20 barriers for holes by photoemission on MoS₂ and WS₂ of one or more layers. A change of insulator was 1.31 eV off (root mean square), where 0.5 was allowed and predicting no change gives 1.28. The values were 1.0 eV off, and the worst, one each of TiO₂ and ZnO, 2.5 eV. Three changes of channel on silica were 0.95 eV off, against 0.57. Six conduction edges by internal photoemission were from 0.4 eV too low to 1.4 eV too high. These figures are from before hydrogen was tethered to the anions in the melt. The channel's gap, which the barrier for electrons subtracts, is unchecked, as are the density, the permittivity and the bonds.", "properties": {}}, "caveats": ["By our own rule, a cell is partly crystallised if its cations' strongest Bragg peak is over half a perfect crystal's. Glassy ones have 0.15 to 0.4 of it, and some lie between.", "The hybrid's gaps of these glasses can miss those of real films by about 2 eV either way. Silica's is 9.9 eV against a measured 8.9 (Afanas'ev and Stesmans, 2000)."], "quench_ps": 13.8, "partly_crystallised": false, "gap_ev": {"r2scan": 0.912, "hse06": 1.54, "dielectric_dependent_pbe0": 2.278, "dielectric_dependent_pbe0_with_vibrations": 2.143}, "cations": {"La": {"anions_around": 5.3, "median_bond_angstrom": 2.433}, "Sr": {"anions_around": 4.625, "median_bond_angstrom": 2.516}}, "largest_force_left_ev_angstrom": 0.079, "structure_from_learned_potential": {"lattice_angstrom": [[13.039, 0.0, 0.0], [0.0, 13.039, 0.0], [0.0, 0.0, 13.039]], "sites_fractional": [["Sr", 0.8687, 0.2652, 0.5954], ["Sr", 0.0419, 0.127, 0.8076], ["O", 0.5098, 0.449, 0.9443], ["La", 0.3691, 0.4257, 0.0676], ["La", 0.3108, 0.0914, 0.7283], ["O", 0.0588, 0.5143, 0.6466], ["Sr", 0.6425, 0.4306, 0.5514], ["La", 0.0058, 0.7939, 0.1025], ["O", 0.4492, 0.1974, 0.6836], ["O", 0.6082, 0.2052, 0.2058], ["Sr", 0.0578, 0.0474, 0.1032], ["N", 0.0258, 0.1905, 0.0025], ["Sr", 0.1757, 0.2026, 0.417], ["La", 0.1464, 0.3592, 0.679], ["O", 0.391, 0.005, 0.1555], ["Sr", 0.3347, 0.8749, 0.0365], ["N", 0.4677, 0.4589, 0.2075], ["Sr", 0.0989, 0.7325, 0.3302], ["Sr", 0.6471, 0.4715, 0.8164], ["O", 0.4908, 0.4421, 0.6952], ["Sr", 0.8187, 0.9464, 0.6255], ["Sr", 0.3004, 0.189, 0.1803], ["Sr", 0.8767, 0.4939, 0.6824], ["O", 0.654, 0.8926, 0.6536], ["O", 0.7262, 0.3475, 0.6964], ["O", 0.2076, 0.8324, 0.4228], ["N", 0.1863, 0.3769, 0.4841], ["O", 0.6865, 0.1061, 0.9933], ["Sr", 0.324, 0.6959, 0.4661], ["O", 0.2308, 0.604, 0.3227], ["Sr", 0.1389, 0.5472, 0.1287], ["O", 0.8643, 0.7275, 0.1896], ["La", 0.78, 0.1858, 0.1277], ["O", 0.9842, 0.7093, 0.771], ["La", 0.6995, 0.1251, 0.4016], ["Sr", 0.3646, 0.5668, 0.7528], ["Sr", 0.0307, 0.3191, 0.1598], ["Sr", 0.9076, 0.3289, 0.9159], ["Sr", 0.8471, 0.628, 0.3431], ["Sr", 0.3427, 0.6926, 0.2015], ["O", 0.3746, 0.2439, 0.0065], ["O", 0.4924, 0.7794, 0.1098], ["Sr", 0.5455, 0.5859, 0.3244], ["Sr", 0.5396, 0.8669, 0.5176], ["Sr", 0.4038, 0.3459, 0.5634], ["Sr", 0.4931, 0.6376, 0.9871], ["O", 0.2747, 0.686, 0.6403], ["O", 0.4707, 0.4639, 0.4384], ["O", 0.1561, 0.1043, 0.2531], ["N", 0.1999, 0.9475, 0.7627], ["O", 0.9973, 0.6631, 0.4587], ["O", 0.2514, 0.1148, 0.5534], ["O", 0.2183, 0.2178, 0.7888], ["N", 0.8644, 0.4322, 0.4903], ["O", 0.7336, 0.8164, 0.9257], ["O", 0.0096, 0.6592, 0.004], ["O", 0.3128, 0.5958, 0.0519], ["Sr", 0.2034, 0.9413, 0.564], ["La", 0.5205, 0.3156, 0.3176], ["Sr", 0.1772, 0.3014, 0.9524], ["N", 0.9941, 0.2965, 0.7333], ["Sr", 0.3421, 0.8236, 0.7335], ["O", 0.9126, 0.9919, 0.7698], ["N", 0.5911, 0.252, 0.4782], ["O", 0.8828, 0.5061, 0.8723], ["Sr", 0.6999, 0.7547, 0.0942], ["Sr", 0.5169, 0.9026, 0.2495], ["Sr", 0.8041, 0.9848, 0.9193], ["O", 0.3626, 0.2379, 0.3584], ["Sr", 0.433, 0.1071, 0.4888], ["Sr", 0.6221, 0.7739, 0.7809], ["O", 0.2453, 0.4397, 0.8216], ["O", 0.4656, 0.7588, 0.36], ["O", 0.7008, 0.5999, 0.0091], ["O", 0.7271, 0.6224, 0.7424], ["O", 0.9636, 0.9233, 0.0001], ["O", 0.8319, 0.1929, 0.3014], ["O", 0.5637, 0.0013, 0.3992], ["La", 0.8389, 0.6749, 0.8697], ["Sr", 0.0861, 0.688, 0.6221], ["O", 0.0516, 0.434, 0.0139], ["N", 0.1872, 0.8243, 0.1558], ["Sr", 0.2477, 0.9496, 0.2816], ["N", 0.8134, 0.3489, 0.0987], ["Sr", 0.0731, 0.5487, 0.8652], ["O", 0.7716, 0.1077, 0.5619], ["Sr", 0.52, 0.1313, 0.0596], ["Sr", 0.6327, 0.1886, 0.6675], ["Sr", 0.6443, 0.4468, 0.1016], ["La", 0.0322, 0.484, 0.4533], ["N", 0.2243, 0.3713, 0.1809], ["O", 0.3889, 0.9367, 0.5923], ["O", 0.707, 0.525, 0.2737], ["O", 0.4527, 0.7166, 0.8314], ["La", 0.2904, 0.4332, 0.3367], ["Sr", 0.4111, 0.3251, 0.8306], ["O", 0.9754, 0.4954, 0.2612], ["Sr", 0.8835, 0.5329, 0.083], ["Sr", 0.0395, 0.8729, 0.8331], ["Sr", 0.8193, 0.3802, 0.3106]]}, "structure_after_r2scan": {"lattice_angstrom": [[12.799, -0.173, 0.257], [-0.173, 13.474, 0.099], [0.257, 0.099, 12.599]], "sites_fractional": [["Sr", 0.8799, 0.2601, 0.6088], ["Sr", 0.0483, 0.1259, 0.826], ["O", 0.5125, 0.4677, 0.9307], ["La", 0.3616, 0.432, 0.0488], ["La", 0.3111, 0.083, 0.7163], ["O", 0.0759, 0.5195, 0.6562], ["Sr", 0.673, 0.4147, 0.5229], ["La", 0.9945, 0.7949, 0.1054], ["O", 0.4499, 0.202, 0.6617], ["O", 0.6067, 0.1836, 0.1845], ["Sr", 0.997, 0.0656, 0.158], ["N", 0.007, 0.189, 0.0156], ["Sr", 0.1841, 0.1935, 0.4265], ["La", 0.1556, 0.364, 0.6834], ["O", 0.3796, 0.0163, 0.1425], ["Sr", 0.2303, 0.9731, 0.037], ["N", 0.4716, 0.4418, 0.1923], ["Sr", 0.0612, 0.7285, 0.3412], ["Sr", 0.6375, 0.4766, 0.7848], ["O", 0.4881, 0.4455, 0.6791], ["Sr", 0.8554, 0.9523, 0.6016], ["Sr", 0.3013, 0.1959, 0.1812], ["Sr", 0.8864, 0.5098, 0.6684], ["O", 0.6979, 0.8674, 0.6135], ["O", 0.7284, 0.3428, 0.694], ["O", 0.1237, 0.8331, 0.466], ["N", 0.1964, 0.3665, 0.4871], ["O", 0.6832, 0.1098, 0.9539], ["Sr", 0.3188, 0.6674, 0.4621], ["O", 0.2102, 0.6071, 0.3156], ["Sr", 0.1327, 0.5462, 0.1321], ["O", 0.8665, 0.7321, 0.2313], ["La", 0.7771, 0.1863, 0.0931], ["O", 0.9955, 0.7175, 0.7791], ["La", 0.7163, 0.1168, 0.3914], ["Sr", 0.3739, 0.5708, 0.7499], ["Sr", 0.0267, 0.3159, 0.1612], ["Sr", 0.9077, 0.336, 0.907], ["Sr", 0.8356, 0.5954, 0.3585], ["Sr", 0.3142, 0.7246, 0.1888], ["O", 0.377, 0.2502, 0.9995], ["O", 0.5246, 0.7461, 0.1742], ["Sr", 0.5419, 0.5791, 0.291], ["Sr", 0.5468, 0.8787, 0.5241], ["Sr", 0.4088, 0.3632, 0.5398], ["Sr", 0.5053, 0.6451, 0.9979], ["O", 0.283, 0.7166, 0.645], ["O", 0.4237, 0.5242, 0.4315], ["O", 0.1512, 0.1033, 0.2571], ["N", 0.2274, 0.9587, 0.8366], ["O", 0.9734, 0.6304, 0.4771], ["O", 0.2649, 0.0699, 0.529], ["O", 0.2326, 0.22, 0.7836], ["N", 0.8784, 0.408, 0.488], ["O", 0.7366, 0.812, 0.9282], ["O", 0.0094, 0.654, 0.014], ["O", 0.3149, 0.6039, 0.056], ["Sr", 0.2697, 0.8913, 0.5541], ["La", 0.5438, 0.3079, 0.2884], ["Sr", 0.1712, 0.3001, 0.9512], ["N", 0.0067, 0.2877, 0.7437], ["Sr", 0.3531, 0.8246, 0.7841], ["O", 0.9302, 0.9909, 0.7627], ["N", 0.6148, 0.2497, 0.4541], ["O", 0.8876, 0.5081, 0.8654], ["Sr", 0.7119, 0.7587, 0.1154], ["Sr", 0.4891, 0.9156, 0.2512], ["Sr", 0.8064, 0.9798, 0.9109], ["O", 0.3749, 0.2495, 0.3566], ["Sr", 0.4473, 0.1209, 0.4768], ["Sr", 0.6434, 0.7732, 0.7625], ["O", 0.2576, 0.4419, 0.8344], ["O", 0.3741, 0.8363, 0.3878], ["O", 0.7114, 0.6028, 0.0401], ["O", 0.7402, 0.6235, 0.7364], ["O", 0.9632, 0.9351, 0.012], ["O", 0.8567, 0.1668, 0.263], ["O", 0.5735, 0.005, 0.3933], ["La", 0.8426, 0.67, 0.8754], ["Sr", 0.0843, 0.6954, 0.615], ["O", 0.0478, 0.4308, 0.0093], ["N", 0.1565, 0.8365, 0.1745], ["Sr", 0.2141, 0.9453, 0.3172], ["N", 0.7994, 0.3488, 0.0973], ["Sr", 0.0815, 0.5539, 0.8628], ["O", 0.7825, 0.1067, 0.5567], ["Sr", 0.5108, 0.1242, 0.0337], ["Sr", 0.6368, 0.1879, 0.6646], ["Sr", 0.6375, 0.4393, 0.0684], ["La", 0.0419, 0.4714, 0.4467], ["N", 0.219, 0.3696, 0.1724], ["O", 0.4263, 0.9419, 0.6514], ["O", 0.6838, 0.4783, 0.3345], ["O", 0.4782, 0.7037, 0.8255], ["La", 0.2923, 0.4354, 0.3247], ["Sr", 0.4054, 0.3189, 0.8133], ["O", 0.9655, 0.486, 0.2582], ["Sr", 0.8857, 0.5212, 0.0806], ["Sr", 0.0477, 0.8783, 0.8382], ["Sr", 0.8213, 0.3565, 0.3069]]}, "run_times": ["r²SCAN and HSE06 on the channel in our DFT code, 2 runs (3 to 12 atoms): 8 to 30 s each on 16 vCPUs (AMD EPYC, Intel Xeon).", "melt, quench and vibrations of the glass with PET-MAD, 6 runs (100 atoms): 963 to 1,903 s each on 4 vCPUs (AMD EPYC, Intel Xeon).", "r²SCAN relaxation of the glass in our DFT code, 6 runs (100 atoms): 380 to 931 s each on 16 vCPUs (AMD EPYC, Intel Xeon).", "levels of the glass in our DFT code, once with HSE06 and twice with dielectric-dependent PBE0, 6 runs (100 atoms): 345 to 885 s each on 16 vCPUs (AMD EPYC, Intel Xeon).", "melt and quench of the film with PET-MAD, 16 runs (122 atoms): 843 to 2,478 s each on 4 vCPUs (AMD EPYC, Intel Xeon).", "relaxation of the sheet on the film with PET-MAD and D3, 16 runs (158 atoms): 174 to 564 s each on 4 vCPUs (AMD EPYC, Intel Xeon).", "r²SCAN+rVV10 relaxation of the stack in our DFT code, 16 runs (158 atoms): 90 to 187 s each on 16 vCPUs (AMD EPYC, Intel Xeon)."]}